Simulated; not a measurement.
{"formula": "Ta", "space_group": "P4_2/mnm", "property": "Bader charges", "method": {"name": "r²SCAN, with Bader's analysis of the density", "program": "our DFT code", "known_error": "In our tests on over 100 crystals, our DFT code's and VASP's mean charges of an element differed by 0.01 e in the median, and by about 0.3 e at most, in perchlorates, where our DFT code's match a calculation with all the electrons."}, "notes": ["Sites are numbered by element in the order of the structure's list, and are given only where an element's atoms differ by 0.05 e or more.", "A Bader charge is not an oxidation state: in a salt it's usually smaller, and in an alloy it also counts how the atoms share the space.", "Our own script averages the atoms' charges, and gives any maximum of the density on a bond between two like atoms of a non-metal or metalloid to those atoms.", "Electrons between the atoms, as in an electride, count as an atom's unless the density has a maximum there.", "The values leave out spin–orbit coupling."], "structure": {"cell": {"a": 10.214, "c": 5.301}, "sites": [["Ta", "2a", 0, 0, 0], ["Ta", "4f", 0.3949, 0.3949, 0], ["Ta", "8i", 0.0675, 0.7392, 0], ["Ta", "8i", 0.1282, 0.4654, 0], ["Ta", "8j", 0.181, 0.181, 0.2508]], "relaxed_in": "r²SCAN", "starting_structure": "a calculated one from the Materials Project"}, "values": {"mean_charges_e": {"Ta": 0.0}, "charges_of_unlike_sites_e": {"Ta1": -0.34, "Ta2": 0.37, "Ta3": -0.28, "Ta4": 0.06, "Ta5": 0.12}, "mean_basin_volumes_Å3": {"Ta": 18.4}}, "ground_state": {"method": "r²SCAN", "program": "our DFT code", "energy_above_hull_meV_per_atom": 0, "magnetic_order": "none"}, "run_times": {"this_property": ["Our DFT code, r²SCAN single point with Bader charges (30 atoms, 160 k-points): 2.0 min on 16 vCPUs (Intel Xeon)."]}}